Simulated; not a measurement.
{"formula": "La5Sc", "space_group": "P-62m", "property": "electric field gradients and quadrupole couplings", "method": {"name": "r²SCAN", "program": "dft", "known_error": "These runs use the DFT code's usual PAW data, as the ground state did."}, "notes": ["The gradients are for atoms at rest. Vzz is the tensor's principal value of largest size. A coupling is the size of eQVzz/h, for the isotope's tabulated quadrupole moment Q (Stone, IAEA, INDC(NDS)-0833, 2021). A site's number counts its element's sites in the structure's order.", "The gradients are those of the magnetic state, whose order, uneven filling of the orbitals or slight distortion can give a site a gradient or an asymmetry that the structure's symmetry forbids. Where it makes a site's atoms differ, the largest is given. An NQR line leaves out the hyperfine field of that order, which would split it."], "caution": "Some of these results are doubtful; see the notes after them.", "structure": {"cell": {"a": 6.473, "c": 5.892}, "sites": [["La", "2c", "1/3", "2/3", 0], ["La", "3g", 0.3038, 0, 0.5], ["Sc", "1a", 0, 0, 0]], "relaxed_in": "r²SCAN", "starting_structure": "a calculated one from the Alexandria database"}, "values": {"sites": {"La1": {"Vzz_1e21_V_per_m2": 5.02, "asymmetry": 0.0, "isotope": "139La", "quadrupole_coupling_size_MHz": 25.0, "highest_NQR_line_MHz": 5.35}, "La2": {"Vzz_1e21_V_per_m2": 5.13, "asymmetry": 0.79, "isotope": "139La", "quadrupole_coupling_size_MHz": 25.5, "highest_NQR_line_MHz": 5.11}, "Sc": {"Vzz_1e21_V_per_m2": -0.06, "asymmetry": 0.0, "Vzz_axis": "along c", "isotope": "45Sc", "quadrupole_coupling_size_MHz": 0.323, "highest_NQR_line_MHz": 0.069}}}, "ground_state": {"method": "r²SCAN", "program": "dft", "energy_above_hull_meV_per_atom": null, "magnetic_order": "antiferromagnetic"}, "notes_on_the_results": {"notes": ["At Sc, a coarser mesh of k-points changes the gradient by 44%.", "At La1 and La2, a coarser mesh of k-points may change the gradient by up to a quarter, or by 0.04 × 10²¹ V/m² where it is small.", "The remaining notes are on the crystal's structure and ground state.", "DFT often gives a metal weak moments that the real one lacks, so this one's may not be real.", "We don't give the energy above the hull, which is in doubt."]}, "run_times": {"this_property": ["r²SCAN single point with electric field gradients (12 atoms, 600 k-points, spin-polarised): 2.4 min on 16 vCPUs (Intel Xeon).", "r²SCAN single point with electric field gradients on a coarser k-mesh as a check (12 atoms, 320 k-points, spin-polarised): 4.9 min on 4 vCPUs (Intel Xeon).", "Together these used 59 vCPU-minutes."]}}